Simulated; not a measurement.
{"film": "NiSi2", "face": "NiSi₂(111)", "precursor": "Ni(PF3)4", "co_reactants": ["SiH3N(CH3)2"], "about": "A calculated cycle of thermal atomic layer deposition (ALD), in growth on one face of the film itself, so it says nothing of nucleation on another material. Its values are calculated, and use a measurement only where they say so. The precursor and the process may never have been tried, and volatility wasn't calculated. * marks an adsorbed species, (g) a gas and (s) a solid. Formulas show which atoms are joined, and no multiple bonds.", "caveat": "In rev-vdW-DF2's tests of this slab with Cl, CO and an adatom, a finer k-mesh than the energies' moved an energy of adsorption by up to 0.02 eV (2.5%), a wider cell (where the site was the same) by 0.009 eV (1.1%), and more held layers by 0.01 eV (1.2%), where the percentages are of those energies' mean size.", "series": ["Thermal ALD on NiSi₂(111) with SiH3N(CH3)2, in which the metal's precursor changes", "Thermal ALD on NiSi₂(111) from Ni(PF3)4, in which the co-reactant changes", "Thermal ALD from Ni(PF3)4 and SiH3N(CH3)2, in which the film or its face changes"], "conditions": "Ni(PF3)4 at 10 Pa for 2 s, then SiH3N(CH3)2 at 100 Pa for 10 s, each followed by 5 s in vacuum.", "method": {"slab": "The slab was cut from the crystal at rev-vdW-DF2's lattice (a = 5.437 Å), and is 10.9 Å thick, with its lowest 50% of atoms held and Si outermost. In rev-vdW-DF2 it had the lowest surface energy of 18 endings of 9 low-index faces that aren't polar, each in its smallest cell, at chemical potentials midway between those of the film's equilibria with its two neighbouring solids.", "dft": "Plane-wave PAW DFT in our DFT code. Each adsorbed fragment and each step was calculated alone on a slab about 11 to 14 Å wide. Learned potentials proposed poses and paths, and rev-vdW-DF2 gave the structures and the adsorbates' harmonic vibrations. r²SCAN+rVV10, optB88-vdW and RPBE are single points on those. optB88-vdW is close kin to rev-vdW-DF2, so their agreement shows little. RPBE has no dispersion, and can leave a molecule unbound on those structures, which acts as a false barrier to its landing, so its kinetics means little for bulky precursors.", "network": "The steps were listed by rule: the loss of each ligand, the scissions of small fragments, chosen transfers of H and of ligands, and the ways to volatile products. A step outside that list may be faster. A metal complex or silane that any of our cycles doses is taken only in the pose in which it lands, even where a step makes it on the face. Some have a form that is lower by 0.2 to about 2 eV, so such a step can be far too slow. A larger ligand breaks down only by the one or two routes that a rough search with the learned potential PET-MAD found easiest, and takes H in one order. That choice matters: for one Ru precursor, adding other cycles' carbon fragments cut the growth 7 to 600 times, and the precursor's own deposition thousands of times.", "rates": "Harmonic transition-state theory, on the adsorbates' own modes less a saddle's lowest, with those under 50 cm⁻¹ raised to that, and ideal gases with their full entropy. There's no tunnelling, and equivalent paths count once. Diffusion and a molecule's landing in its adsorbed state are assumed to have no barrier. An atom joins or leaves a solid, with no barrier, as a bare adatom. On a flat face a lone one usually lies well above the solid, so the last ligand may leave more easily at a real step or island. A metal atom can also do so with one of the face's O, as at a kink, and in a further run with one halogen. Either can give etching, which may or may not be real. Where DFT's layers of a compound film's own elements, or of Al or Zn, gather into islands, atoms also pass straight between those and the solids, which can speed etching as well as growth, though a step's values are a lone adatom's. Other atoms first have to leave theirs.", "simulation": "Our own mean-field rate equations, with 15 sites a nm² and nothing fitted to measurements, ran from the clean face for up to 100 cycles. Residues can go on building up for thousands, so even a growth that isn't marked as still changing may later fall, or stop. By-products never return, one with a metal, Si or B but no C or H leaves no faster than its vapour pressure in that functional allows (where it isn't also a reactant, and the calculated solids and 100 Pa of O2 can make it up; RPBE's is often many powers of ten above the others', and can give false etching), and the face keeps its structure. In a cycle, residues stay on top and block the face, and a solid that their chemical potentials favour is only noted. The precursor was also run by itself, on the steps that all its cycles on this face share, and once more with its metal's carbides, nitrides, oxides and phosphides free to grow and one atomic layer of the film within reach. Any carbon of its own can also become graphite, with no barrier, in a third such run, and in no other. In those three its own O, and its N except on a nitride, are crowded as its other fragments are. No other solid has a surface of its own, so the model can miss the growth of an oxide that ends a real window. The cycles ended sooner only where they repeated exactly, or were very slow to integrate. Any others are marked as still changing if their deposit varied by over 5% plus 0.005 atoms a nm² in the last 30, unless they swing. A swing's mean can depend on the time steps. The metal and each calculated compound of the film's two elements can grow, with no barrier to nucleation or to mixing, though a bare metal atom reaches a compound only through its pure solid, and one atomic layer of the earlier film can react in each cycle, or in the whole of a reactant's run by itself. Many windows rest on that depth. Si or B that nothing takes up stays adsorbed, so its dose limits itself by assumption. Bare foreign adatoms that are under 1e-20 a site name no solid, unless the face also holds islands of them, or bare carbon chains.", "crowding": "A fragment's binding weakens as in DFT's layers of it, or of one with the same two or more atoms other than H, and steeply beyond the densest, which a small cell can make too sharp for a large ligand. Any other, and NH3, is raised by the layer's spreading pressure times its van der Waals footprint, and if it's volatile by at most its binding. Any attraction in DFT's layers is left out, unless single atoms gather into islands. A gas with a calculated vapour pressure counts as volatile above 1e-4 Pa, a sharp switch that can itself start or stop the growth. Only this cycle's own layers lend their curves, so another cycle on this face may crowd the same fragment differently. A molecule that may lie on top of the layer takes almost no room, so one that evaporates slowly can pile up past a layer. A metal complex's saddle is raised as its reactants are, and any other by the mean of its two sides. There are no hydrogen bonds between unlike species, so NH3 and H2O are hindered too much. In 5678 of our rev-vdW-DF2 calculations of a fragment or a saddle in a layer of another, made after this rule was chosen, the mean rise was 0.52 eV, and 0.80 eV by this rule, whose mean error was 0.50 eV (77% of the rises' mean size). 40% of those layers were of O, CO, Cl or F, and 75% on pure metals. A full layer can jam, since a step's products need their whole size in it, which can give a false lack of growth. Growth can be very sensitive to those sizes: making one residue 7% smaller cut one cycle's a hundredfold, and giving fragments that differ only in H their own sizes, in place of one, moved some onsets by over 200 K, in several functionals alike. The model also assumes that H crowds only H, that bare metal atoms crowd only each other, that a co-reactant's own O, N, halogen, Si, B, Al or Zn species crowd only each other (but for O beside a halide or oxide precursor), and that all the rest crowd each other. In DFT's layers those groups do crowd each other. The assumption stands in for a real layer's defects and for reactions on top of it, so the groups' amounts can add up to more than a real face holds. One further run has a single group. Where a layer was calculated in two cells, and its lone fragment binds more strongly in the wider one than in the narrower, that gain is left out, as is any smaller repulsion."}, "checks_against_measurements": ["This model missed our pass mark against published processes (70% of each outcome right, and temperatures within 50 K, better than guessing their median and 75% in order). So did an earlier version, whose cases guided its changes. It ran at its own doses, on flat faces, and is fitted to no case, but wasn't built blind to any. Growth counted, self-limited or not, at any temperature that the paper tried, unless one foreign solid stayed favoured. The figures are rev-vdW-DF2's. Its new cases are too few for a pass. Of 6 processes that grew the metal, it grew it in 3, but all of those are just old cases with one more dose. In 6 that grew an oxide or a nitride, it grew no metal, but nothing else either. For 7 precursors, its temperatures of decomposition were a mean 219 K from the published ones (42% of the absolute temperature; +162 K with its sign), or 120 K (23%; +40 K) if their carbon can become graphite, against 85 K for guessing their median. Many of the published ones are only upper bounds, and one is disputed. On the old cases, which are no test of the changes, it grew the metal in 19 of the 24 that did (RPBE in 4, and rev-vdW-DF2 in 2 if every adsorbate crowds every other), and wrongly in 3 of the 11 that didn't. It was off by 78 K (16%; +58 K) in 18 lowest reported temperatures of growth, against 47 K for guessing, and by 267 K (50%; +255 K) in 8 of decomposition, or 126 K (24%; +37 K) with graphite, against 86 K. Temperatures outside 50 to 650 °C count as those ends, and without graphite 9 of the 15 precursors didn't decompose below 650 °C. Most of the processes that grew the metal burn the ligands of Ru, Rh or Ir, and none confirms the model's growth from a chloride, or of a silicide or an aluminide.", "Against the tabulated enthalpies of 26 whole reactions of 12 precursors (halides, carbonyls and RuO₄), for each molecule of precursor, the mean absolute error was 1.57 eV (47% of the mean size) in rev-vdW-DF2, 1.59 (47%) in r²SCAN+rVV10, 1.94 (57%) in optB88-vdW and 1.76 (52%) in RPBE. Every one was too far uphill in every method, so the methods' spread doesn't show this error. VASP repeated three of them in all but RPBE, and was a further 0.05 to 0.36 eV uphill (2% to 13% of the error). In rev-vdW-DF2, 93 differences between them of over 0.3 eV (5.1 on average) were 15% off, and 95% had the right sign. So rev-vdW-DF2 missed our pass mark (0.5 eV and 15%). For 3 that burn two precursors' ligands, the mean absolute error was 5.53 eV (8.9% of the mean size) in rev-vdW-DF2, 4.46 (7.1%) in r²SCAN+rVV10, 5.67 (9.1%) in optB88-vdW and 4.88 (7.8%) in RPBE. So rev-vdW-DF2 missed our pass mark (the same).", "Against 15 barriers of small molecules on Ru, Rh, Ir and NiAl, derived from measurements (three are those of functionals that match molecular beams, one of them RPBE), the mean absolute error was 0.41 eV (46% of the mean size) in rev-vdW-DF2, 0.50 (55%) in r²SCAN+rVV10, 0.35 (39%) in optB88-vdW and 0.16 (18%) in RPBE. On average rev-vdW-DF2 put the 7 from the gas 0.56 eV (77%) too low, the 5 splittings on the surface 0.29 eV (31%) too low and the 3 recombinations 0.28 eV (22%) too high. In rev-vdW-DF2, 29 differences between them of over 0.2 eV (0.87 on average) were 58% off, and 86% had the right sign. So rev-vdW-DF2 missed our pass mark (0.2 eV and 25%, with differences under 50% off and 85% right in sign). RPBE met it. Trends between faces are barely tested. No measured case had a halogen, a precursor or a large ligand, or was on Mo or a silicide.", "Against 9 binding energies of H, O and small molecules on Ru, Rh and Ir, derived from measurements, the mean absolute error was 0.33 eV (29% of the mean size) in rev-vdW-DF2, 0.49 (43%) in r²SCAN+rVV10, 0.33 (29%) in optB88-vdW and 0.29 (25%) in RPBE. In rev-vdW-DF2, all of them were too strong. RPBE's error is mostly that of NH₃ and two alkanes, which it binds too weakly or not at all. In rev-vdW-DF2, 7 differences between them of over 0.2 eV (0.61 on average) were 25% off, and 100% had the right sign. So rev-vdW-DF2 missed our pass mark (0.2 eV and 25%, with differences under 50% off and 85% right in sign). Trends between faces are barely tested. No measured case had a halogen, a precursor or a large ligand, or was on Mo or a compound."], "this_network": {"fragments": 79, "steps": {"with a saddle": 111, "with no saddle on their lowest proposed path": 2, "with an estimated top": 3, "dropped, since a fragment of theirs falls apart by itself": 1}, "layers": 19}, "how_steps_are_given": "Each functional's list is the reaction energy and the barrier (electronic, in eV), and log10 of the rate constant per second at 200, 300 and 400 °C. All are for the bare face, and count from reactants that lie apart, so crowding changes them. A rate is the constant times each reactant's coverage, and a landing's is for one site at its dose's pressure. The bonds and the prefactor are rev-vdW-DF2's, and the prefactor goes with the electronic barrier at 300 °C. The lists of fastest steps rank only scissions, chosen transfers and desorption, and not additions or most other reverse steps, which may be faster.", "cycle": {"simulation": "rev-vdW-DF2's at 400 °C", "outcome": "no growth of NiSi2", "route": "A closed route for one unit of film, which doesn't run at any useful rate. It's pieced together from the commonest steps in any of that simulation's cycles, with a preference for taking up a co-reactant and for ordinary by-products.", "net": {"reaction": "Ni(PF3)4(g) + 2 SiH3N(CH3)2(g) → NiSi2(s) + 2 HN(CH3)2(g) + 4 PF3(g) + 2 H2(g)", "electronic energy, and free energy at 200, 300 and 400 °C with each gas at 1 bar, in eV": {"rev-vdW-DF2": [1.01, -2.5, -3.19, -3.87], "r²SCAN+rVV10": [1.73, -1.79, -2.47, -3.15], "optB88-vdW": [1.38, -2.13, -2.82, -3.5], "RPBE": [0.62, -2.9, -3.58, -4.26]}, "agreement": "The functionals agree on the sign at 300 °C, where they differ by up to 1.11 eV, or 37% of its mean size.", "by_other_methods": {"about": "Enthalpy at 298 K, partly from measurement. The gases and the solid's free atoms are in each method, in Gaussians, with rev-vdW-DF2's vibrations. The atoms condense by their elements' measured enthalpies of sublimation (CRC Handbook, 2000), and a compound forms from its elements in rev-vdW-DF2. It has no spin–orbit coupling, whose lowering of a heavy atom would put deposition further downhill. No rate or simulation uses it. Against the tabulated enthalpies of 12 reductions of gaseous halides and oxides by H₂, the mean absolute error was 0.46 eV (20% of the mean size) in ωB97M-V, 0.55 (23%) in ωB97M(2) and 0.35 (15%) in CCSD(T). So ωB97M-V missed our pass mark (0.5 eV and 15%). On the 26 reactions by which the slabs' methods were checked, the mean absolute error was 0.72 eV (21% of the mean size) in ωB97M-V, 0.85 (25%) in ωB97M(2) and 0.32 (9.4%) in CCSD(T). On the 3 that burn ligands, the mean absolute error was 1.68 eV (2.7% of the mean size) in ωB97M-V, 1.68 (2.7%) in ωB97M(2) and 0.32 (2.1%) in CCSD(T) (on the 1 that gave a value). No scored case had Rh or Ir. The double hybrid ωB97M(2) can break down on Ni and Co complexes: it gives 4.0 eV for Ni(CO)4 → Ni + 4 CO, over twice CCSD(T)'s 1.9. No scored case had Co.", "enthalpy_at_25_°C_eV": {"CCSD(T)": 0.95, "ωB97M-V": 0.35, "ωB97M(2)": 3.0}}}, "doses": [{"dose": "Ni(PF3)4", "sum": "Ni(PF3)4(g) + 2 Si* → NiSi2(s) + 4 PF3(g)", "steps": [{"step": "Ni(PF3)4(g) → Ni(PF3)4*", "rev-vdW-DF2": [-0.49, 0.0, 3.6, 3.5, 3.0], "r²SCAN+rVV10": [-0.58, 0.0, 3.6, 3.6, 3.5], "optB88-vdW": [-0.68, 0.0, 3.6, 3.6, 3.5], "RPBE": [0.24, 0.24, -3.7, -3.0, -2.4]}, {"step": "Ni(PF3)4* → Ni(PF3)3* + PF3*", "note": "Its top isn't a converged saddle, but is held where a learned potential's was.", "rev-vdW-DF2": [-0.12, 1.3, -0.7, 1.7, 3.4], "r²SCAN+rVV10": [0.0, 1.5, -2.8, 0.0, 1.9], "optB88-vdW": [-0.1, 1.22, 0.2, 2.5, 4.0], "RPBE": [0.61, 1.7, -4.9, -1.8, 0.4], "log10_prefactor": 13.2}, {"step": "Ni(PF3)3* → Ni(PF3)2* + PF3*", "rev-vdW-DF2": [-0.01, 0.12, 11.3, 11.5, 11.7], "r²SCAN+rVV10": [0.16, 0.16, 11.2, 11.4, 11.6], "optB88-vdW": [-0.01, 0.11, 11.4, 11.6, 11.8], "RPBE": [-0.19, 0.19, 10.6, 10.9, 11.1], "bonds_at_the_saddle": "Ni–P 2.72 Å", "log10_prefactor": 12.6}, {"step": "Ni(PF3)2* → Ni(PF3)* + PF3*", "rev-vdW-DF2": [-0.03, 0.96, 2.5, 4.3, 5.5], "r²SCAN+rVV10": [0.11, 0.94, 2.7, 4.4, 5.6], "optB88-vdW": [0.02, 1.04, 1.6, 3.6, 4.9], "RPBE": [-0.13, 1.06, 1.5, 3.4, 4.8], "bonds_at_the_saddle": "Ni–P 2.41 Å", "log10_prefactor": 12.7}, {"step": "Ni(PF3)* → Ni* + PF3*", "rev-vdW-DF2": [1.06, 1.18, 1.4, 3.5, 5.1], "r²SCAN+rVV10": [1.3, 1.42, -1.2, 1.4, 3.3], "optB88-vdW": [1.0, 1.12, 2.0, 4.1, 5.5], "RPBE": [1.09, 1.09, 2.6, 4.7, 6.1], "bonds_at_the_saddle": "Ni–P 3.63 Å", "log10_prefactor": 13.9}, {"step": "PF3* → PF3(g)", "times": "4", "rev-vdW-DF2": [0.3, 0.3, 12.9, 13.1, 13.1], "r²SCAN+rVV10": [0.34, 0.34, 12.5, 12.9, 13.1], "optB88-vdW": [0.36, 0.36, 12.3, 12.7, 13.0], "RPBE": [-0.14, 0.0, 13.0, 13.1, 13.1], "log10_prefactor": 15.8}, {"step": "Ni* → Ni(s)", "reaction_energy_eV": {"rev-vdW-DF2": 0.28, "r²SCAN+rVV10": 0.28, "optB88-vdW": 0.23, "RPBE": 0.4}}, {"step": "Ni(s) + Si* → NiSi(s)", "reaction_energy_eV": {"rev-vdW-DF2": -1.08, "r²SCAN+rVV10": -1.17, "optB88-vdW": -0.95, "RPBE": -0.95}}, {"step": "NiSi(s) + Si* → NiSi2(s)", "reaction_energy_eV": {"rev-vdW-DF2": -0.1, "r²SCAN+rVV10": -0.3, "optB88-vdW": 0.01, "RPBE": -0.04}}]}, {"dose": "SiH3N(CH3)2", "sum": "2 SiH3N(CH3)2(g) → 2 HN(CH3)2(g) + 2 H2(g) + 2 Si*", "steps": [{"step": "SiH3N(CH3)2(g) → SiH3N(CH3)2*", "times": "2", "rev-vdW-DF2": [-0.93, 0.0, 5.0, 4.9, 4.9], "r²SCAN+rVV10": [-1.06, 0.0, 5.0, 4.9, 4.9], "optB88-vdW": [-0.97, 0.0, 5.0, 4.9, 4.9], "RPBE": [0.16, 0.16, -2.8, -2.2, -1.8]}, {"step": "SiH3N(CH3)2* → N(CH3)2* + SiH3*", "times": "2", "note": "Its top isn't a converged saddle, but is held where a learned potential's was.", "rev-vdW-DF2": [-0.47, 0.41, 9.1, 9.7, 10.1], "r²SCAN+rVV10": [-0.55, 0.43, 8.9, 9.5, 10.0], "optB88-vdW": [-0.5, 0.45, 8.7, 9.4, 9.8], "RPBE": [-0.7, 0.4, 9.2, 9.8, 10.2], "log10_prefactor": 13.3}, {"step": "SiH3* → SiH2* + H*", "times": "2", "rev-vdW-DF2": [0.04, 0.74, 4.7, 6.0, 6.9], "r²SCAN+rVV10": [-0.04, 0.82, 3.8, 5.2, 6.3], "optB88-vdW": [0.12, 0.84, 3.6, 5.1, 6.1], "RPBE": [0.11, 0.83, 3.7, 5.1, 6.2], "bonds_at_the_saddle": "Si–H 1.59 Å", "log10_prefactor": 12.5}, {"step": "SiH2* → SiH* + H*", "times": "2", "rev-vdW-DF2": [-0.1, 0.39, 9.5, 10.1, 10.5], "r²SCAN+rVV10": [-0.14, 0.42, 9.1, 9.8, 10.3], "optB88-vdW": [-0.12, 0.42, 9.2, 9.9, 10.3], "RPBE": [-0.13, 0.37, 9.7, 10.3, 10.7], "bonds_at_the_saddle": "Si–H 1.98 Å", "log10_prefactor": 13.5}, {"step": "SiH* → Si* + H*", "times": "2", "note": "Its lowest proposed path only rose, with no saddle, so the barrier is a lower bound for that path.", "rev-vdW-DF2": [-0.28, 0.14, 11.8, 12.0, 12.2], "r²SCAN+rVV10": [-0.3, 0.19, 11.3, 11.6, 11.8], "optB88-vdW": [-0.32, 0.14, 11.8, 12.0, 12.2], "RPBE": [-0.33, 0.14, 11.8, 12.0, 12.1], "log10_prefactor": 13.2}, {"step": "2 H* → H2*", "times": "2", "rev-vdW-DF2": [0.52, 1.32, 0.0, 2.3, 3.9], "r²SCAN+rVV10": [0.79, 1.58, -2.8, 0.0, 1.9], "optB88-vdW": [0.54, 1.36, -0.5, 1.9, 3.5], "RPBE": [0.45, 1.36, -0.5, 1.9, 3.5], "bonds_at_the_saddle": "H–H 1.08 Å", "log10_prefactor": 13.9}, {"step": "H2* → H2(g)", "times": "2", "rev-vdW-DF2": [0.05, 0.05, 11.3, 11.2, 11.1], "r²SCAN+rVV10": [0.04, 0.04, 11.4, 11.3, 11.2], "optB88-vdW": [0.06, 0.06, 11.1, 11.1, 11.0], "RPBE": [-0.02, 0.0, 12.0, 11.8, 11.6], "log10_prefactor": 11.6}, {"step": "N(CH3)2* + Si* → SiN(CH3)2*", "times": "2", "rev-vdW-DF2": [0.1, 0.72, 4.4, 5.8, 6.7], "r²SCAN+rVV10": [0.05, 0.83, 3.3, 4.8, 5.9], "optB88-vdW": [0.17, 0.74, 4.2, 5.6, 6.6], "RPBE": [0.29, 0.86, 2.9, 4.5, 5.7], "bonds_at_the_saddle": "N–Si 2.68 Å", "log10_prefactor": 12.1}, {"step": "SiN(CH3)2* + H* → HN(CH3)2* + Si*", "times": "2", "note": "Its top is the highest of several saddles.", "rev-vdW-DF2": [0.03, 0.93, 4.3, 6.0, 7.2], "r²SCAN+rVV10": [0.13, 1.06, 2.9, 4.9, 6.2], "optB88-vdW": [0.04, 0.96, 4.1, 5.8, 7.0], "RPBE": [-0.16, 0.74, 6.3, 7.6, 8.6], "bonds_at_the_saddle": "N–Si 1.84 Å, N–H 1.44 Å", "log10_prefactor": 14.2}, {"step": "HN(CH3)2* → HN(CH3)2(g)", "times": "2", "rev-vdW-DF2": [1.17, 1.17, 5.7, 7.6, 8.9], "r²SCAN+rVV10": [1.34, 1.34, 3.8, 6.0, 7.6], "optB88-vdW": [1.19, 1.19, 5.5, 7.4, 8.8], "RPBE": [0.39, 0.39, 13.0, 13.1, 13.1], "log10_prefactor": 17.9}]}]}, "competing_reactions": {"fastest_steps_of_each_reactant_and_ligand": {"Ni(PF3)4*": [{"step": "Ni(PF3)4* → Ni(PF3)4(g)", "rev-vdW-DF2": [0.49, 0.49, 12.5, 13.1, 13.1], "r²SCAN+rVV10": [0.58, 0.58, 11.6, 12.4, 13.0], "optB88-vdW": [0.68, 0.68, 10.4, 11.5, 12.2], "RPBE": [-0.24, 0.0, 13.0, 13.1, 13.1], "log10_prefactor": 17.4}, {"step": "Ni(PF3)4* → Ni(PF3)3* + PF3*", "values": "as above"}], "SiH3N(CH3)2*": [{"step": "SiH3N(CH3)2* → SiH3N(CH3)2(g)", "rev-vdW-DF2": [0.93, 0.93, 9.1, 10.6, 11.6], "r²SCAN+rVV10": [1.06, 1.06, 7.8, 9.5, 10.7], "optB88-vdW": [0.97, 0.97, 8.7, 10.3, 11.4], "RPBE": [-0.16, 0.0, 13.0, 13.1, 13.1], "log10_prefactor": 18.8}, {"step": "SiH3N(CH3)2* → SiH2N(CH3)2* + H*", "rev-vdW-DF2": [-0.44, 0.28, 9.4, 9.8, 10.1], "r²SCAN+rVV10": [-0.59, 0.29, 9.2, 9.7, 10.0], "optB88-vdW": [-0.43, 0.33, 8.9, 9.4, 9.7], "RPBE": [-0.47, 0.32, 8.9, 9.4, 9.8], "bonds_at_the_saddle": "Si–H 1.58 Å", "log10_prefactor": 12.2}, {"step": "SiH3N(CH3)2* → N(CH3)2* + SiH3*", "values": "as above"}], "PF3*": [{"step": "PF3* → PF3(g)", "values": "as above"}, {"step": "PF3* → PF2* + F*", "rev-vdW-DF2": [-0.93, 0.73, 4.8, 6.1, 7.1], "r²SCAN+rVV10": [-1.08, 0.81, 3.9, 5.4, 6.5], "optB88-vdW": [-0.98, 0.77, 4.4, 5.8, 6.8], "RPBE": [-0.94, 0.86, 3.4, 4.9, 6.1], "bonds_at_the_saddle": "P–F 1.94 Å", "log10_prefactor": 12.5}]}, "the_precursor_alone": {"about": "One dose and purge of the precursor on the clean face at 400 °C, in rev-vdW-DF2's simulation.", "gases_given_off_less_taken_up_per_nm2": {}, "left_on_each_nm2": {"Si*": 1.6}}, "by_thermodynamics": {"about": "Each reactant's most favourable overall reaction by itself or with the film, whatever its rate, among the calculated solids and this network's gases, by rev-vdW-DF2's free energy at 300 °C.", "Ni(PF3)4": {"reaction": "8 NiSi2(s) + Ni(PF3)4(g) → 9 NiSi(s) + 4 SiP(s) + 3 SiF4(g)", "electronic energy, and free energy at 200, 300 and 400 °C with each gas at 1 bar, in eV": {"rev-vdW-DF2": [-10.32, -11.58, -11.81, -12.04], "r²SCAN+rVV10": [-9.83, -11.09, -11.32, -11.55], "optB88-vdW": [-11.24, -12.51, -12.74, -12.97], "RPBE": [-9.81, -11.08, -11.31, -11.54]}, "agreement": "The functionals agree on the sign at 300 °C, where they differ by up to 1.43 eV, or 12% of its mean size."}, "SiH3N(CH3)2": {"reaction": "7/4 NiSi2(s) + SiH3N(CH3)2(g) → 1/4 Si3N4(s) + 7/4 NiSi(s) + 2 SiC(s) + 9/2 H2(g)", "electronic energy, and free energy at 200, 300 and 400 °C with each gas at 1 bar, in eV": {"rev-vdW-DF2": [-2.16, -4.37, -4.69, -5.01], "r²SCAN+rVV10": [-2.15, -4.36, -4.67, -5.0], "optB88-vdW": [-2.39, -4.6, -4.91, -5.24], "RPBE": [-0.97, -3.18, -3.5, -3.82]}, "agreement": "The functionals agree on the sign at 300 °C, where they differ by up to 1.41 eV, or 32% of its mean size."}}, "decomposition_in_the_gas": {"method": "Single points in Gaussian bases in our DFT code, on PBE0-D3(BJ) structures, for the single steps that a search with the learned potential OrbMol-v2 found likeliest. Saddles have transition-state theory's rates, and bonds that break without one a ceiling, from rejoining at every collision. The rates are for 10 Pa of the vapour in 100 Pa of N2, and are forward ones alone, so less is lost where the products rejoin. Surfaces, chains and routes of several steps aren't counted, and can be far faster. Against 5 measured rates of silanes' and aluminium alkyls' eliminations at high pressure, the rates were off by a mean factor of 18.1 in ωB97M-V, 19.8 in PBE0-D3(BJ) and 86.0 in r²SCAN-D4. As free-energy barriers, in ωB97M-V, 8 differences between them of over 0.2 eV (0.68 on average) were 29% off, and 100% had the right sign. So ωB97M-V missed our pass mark (tenfold, with differences under 50% off and 85% right in sign). No transition metal's rate was checked, nor the slowing at low pressure. These rates aren't in the simulation.", "Ni(PF3)4": {"fastest_at_400_°C": "Ni(PF3)4 → Ni(PF3)3 + PF3", "log10 of a ceiling on the calculated channels' forward rate per second at 200, 300 and 400 °C": {"ωB97M-V": [4.4, 6.3, 6.7], "PBE0-D3(BJ)": [3.4, 6.0, 6.6], "r²SCAN-D4": [0.8, 4.1, 6.1], "ωB97M(2)": [-0.8, 2.8, 5.3], "CCSD(T)": [2.4, 5.4, 6.5]}}, "SiH3N(CH3)2": {"fastest_at_400_°C": "SiH3N(CH3)2 → SiHN(CH3)2 + H2", "log10 of the calculated channels' forward rate per second at 200, 300 and 400 °C": {"ωB97M-V": [-14.8, -9.8, -6.3], "PBE0-D3(BJ)": [-13.4, -8.7, -5.3], "r²SCAN-D4": [-12.9, -8.3, -4.9], "ωB97M(2)": [-15.8, -10.6, -7.0], "CCSD(T)": [-15.0, -10.0, -6.5]}}}}, "simulated_growth": {"about": "Simulated every 25 °C. Growth is the metal's atoms a nm² in the last cycle, and counts from 0.15. It's unlimited, as in chemical vapour deposition, if it's over 30 or if a dose of the precursor by itself still deposits over a quarter as much after 200 to 1,900 s of it, on the shared steps, which lack any traps or routes that this cycle's add. That deposit may then still be changing, by tenfold or more. What one reactant deposits otherwise is named at about that share, and etching is a net loss of the metal. Such rates assume an endless supply of gas. Self-limited growth needn't be saturated, since the cycle may clear the residues that stop a reactant by itself. A window is where growth is self-limited, the metal's share of the deposit is within 9 at.% of the film's, the precursor doesn't go on depositing with its residues, and no foreign solid is named. One is named only if it's favoured at the end of every dose (in unlimited growth, of the precursor's), among the elements and the incomplete set of compounds, nearly all binary, that were calculated. The face also has to hold over one atom a nm² of each of its foreign elements, even if only in whole ligands, so a solid may be favoured within a window too. Of several, the one that gains most for each of its atoms is named, though another may be more stable. All four functionals put every checked deposition from a halide, a carbonyl or RuO4 too far uphill, by about half of its enthalpy's mean size, so a lack of growth, or etching, may be false even where they agree.", "rev-vdW-DF2": {"outcomes": {"50 to 650 °C": "no growth of NiSi2"}, "°C": [100, 150, 200, 250, 300, 350, 400], "Ni in a cycle": [0, 0, 0, 0, 0, 0, 0], "Si in a cycle": [0, 0, 0, 0, 0, 0, 0], "Ni from the precursor alone": [0, 0, 0, 0, 0, 0, 0], "at_400_°C_where_the_cycles_give_no_growth": {"left_on_each_nm2": {"Si*": 16}, "most_limiting_step": "Ni(PF3)4* → Ni(PF3)3* + PF3*, in the dose and purge of Ni(PF3)4. Its barrier on the bare face is 1.30 eV. Made ten times faster both ways, it raises the growth a few cycles later from 5.6e-06 to 5.6e-05, the most of 25 tried that pile up no residue. Over the last 20 of 200 more cycles the mean growth is 5.5e-05 with that haste, and 5.6e-06 without."}}, "r²SCAN+rVV10": {"outcomes": {"50 to 650 °C": "no growth of NiSi2"}, "°C": [100, 150, 200, 250, 300, 350, 400], "Ni in a cycle": [0, 0, 0, 0, 0, 0, 0], "Si in a cycle": [0, 0, 0, 0, 0, 0, 0], "Ni from the precursor alone": [0, 0, 0, 0, 0, 0, 0], "at_400_°C_where_the_cycles_give_no_growth": {"left_on_each_nm2": {"Si*": 16}, "most_limiting_step": "Ni(PF3)4* → Ni(PF3)3* + PF3*, in the dose and purge of Ni(PF3)4. Its barrier on the bare face is 1.50 eV. Made ten times faster both ways, it raises the growth a few cycles later from 8.2e-07 to 8.2e-06, the most of 30 tried that pile up no residue. Over the last 20 of 200 more cycles the mean growth is 8.2e-06 with that haste, and 8.2e-07 without."}}, "optB88-vdW": {"outcomes": {"50 to 650 °C": "no growth of NiSi2"}, "°C": [100, 150, 200, 250, 300, 350, 400], "Ni in a cycle": [0, 0, 0, 0, 0, 0, 0], "Si in a cycle": [0, 0, 0, 0, 0, 0, 0], "Ni from the precursor alone": [0, 0, 0, 0, 0, 0, 0], "at_400_°C_where_the_cycles_give_no_growth": {"left_on_each_nm2": {"Si*": 16}, "most_limiting_step": "Ni(PF3)4* → Ni(PF3)3* + PF3*, in the dose and purge of Ni(PF3)4. Its barrier on the bare face is 1.22 eV. Made ten times faster both ways, it raises the growth a few cycles later from 0.00068 to 0.0067, the most of 25 tried that pile up no residue. Over the last 20 of 200 more cycles the mean growth is 0.0067 with that haste, and 0.00067 without."}}, "RPBE": {"outcomes": {"50 to 650 °C": "no growth of NiSi2"}, "°C": [100, 150, 200, 250, 300, 350, 400], "Ni in a cycle": [0, 0, 0, 0, 0, 0, 0], "Si in a cycle": [0, 0, 0, 0, 0, 0, 0], "Ni from the precursor alone": [0, 0, 0, 0, 0, 0, 0], "at_400_°C_where_the_cycles_give_no_growth": {"left_on_each_nm2": {"Si*": 1.5}, "most_limiting_step": "SiH3N(CH3)2* → N(CH3)2* + SiH3*, in the dose and purge of SiH3N(CH3)2. Its barrier on the bare face is 0.40 eV. Made ten times faster both ways, it raises the growth a few cycles later from 2.9e-07 to 2.4e-06, the most of 10 tried that pile up no residue. Over the last 20 of 200 more cycles the mean growth is 6.7e-06 with that haste, and 3.4e-07 without."}}, "rev-vdW-DF2, if every adsorbate crowds every other": {"50 to 650 °C": "no growth of NiSi2"}}, "one_simulated_cycle": {"about": "Cycle 100 of rev-vdW-DF2's simulation at 400 °C, on each nm². Only the largest amounts are given.", "doses": [{"dose": "Ni(PF3)4", "gases_given_off_less_taken_up": {}, "left_after_its_purge": {"Si*": 16}, "change_in_solids": {}}, {"dose": "SiH3N(CH3)2", "gases_given_off_less_taken_up": {}, "left_after_its_purge": {"Si*": 16}, "change_in_solids": {}}]}, "simulated_window_up_to_400_°C": {"rev-vdW-DF2": "none", "r²SCAN+rVV10": "none", "optB88-vdW": "none", "RPBE": "none", "agreement": "No functional has one.", "rev-vdW-DF2, if every adsorbate crowds every other": "none"}}